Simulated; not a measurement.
{"formula": "ScSnO2F", "space_group": "P4mm", "property": "electric field gradients and quadrupole couplings", "method": {"name": "r²SCAN", "program": "dft", "known_error": "In our tests on 74 crystals, 83 quadrupole couplings of various elements lay typically 10% from the measured ones, and within 25% four times in five, though small ones can be far off."}, "notes": ["The gradients are for atoms at rest. Vzz is the tensor's principal value of largest size. A coupling is the size of eQVzz/h, for the isotope's tabulated quadrupole moment Q (Stone, IAEA, INDC(NDS)-0833, 2021).", "Spin–orbit coupling is left out, which can move the gradients at and beside Sn. In our tests it moved some heavy elements' by next to nothing, and Bi's in Bi₂Se₃ by over half.", "The remaining notes are on the crystal's structure and ground state.", "The gap in r²SCAN is typically 20 to 30% too narrow, by our tests."], "values": {"sites": {"Sc": {"Vzz_1e21_V_per_m2": 3.52, "asymmetry": 0.0, "Vzz_axis": "along c (towards a neighbouring F)", "isotope": "45Sc", "quadrupole_coupling_size_MHz": 18.7, "highest_NQR_line_MHz": 4.01}, "Sn": {"Vzz_1e21_V_per_m2": -13.4, "asymmetry": 0.0}, "O": {"Vzz_1e21_V_per_m2": 3.29, "asymmetry": 0.39, "isotope": "17O", "quadrupole_coupling_size_MHz": 2.04, "highest_NQR_line_MHz": 0.594}, "F": {"Vzz_1e21_V_per_m2": 3.03, "asymmetry": 0.0}}}, "structure": {"cell": {"a": 3.947, "c": 4.719}, "sites": [["Sc", "1a", 0, 0, 0], ["Sn", "1b", 0.5, 0.5, 0.3815], ["O", "2c", 0.5, 0, 0.1313], ["F", "1a", 0, 0, 0.5843]], "relaxed_in": "r²SCAN", "starting_structure": "a calculated one from the Open Quantum Materials Database"}, "ground_state": {"method": "r²SCAN", "program": "dft", "energy_above_hull_meV_per_atom": 128, "magnetic_order": "none"}, "run_times": {"this_property": ["r²SCAN single point with electric field gradients (5 atoms, 490 k-points): 9 s on 4 vCPUs (AMD EPYC)."]}}